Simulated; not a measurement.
{"formula": "Bi4GeS7", "space_group": "P-3m1", "property": "refractive index and optical absorption", "method": {"name": "r²SCAN+rVV10 by independent particles, moved to HSE06's gap, without excitons, local fields, phonons or spin–orbit coupling", "program": "dft", "known_error": "In our test on PbTe, whose gap spin–orbit coupling nearly closes, this method falsely made it a solar cell of 28% efficiency."}, "notes": ["Local fields would lower the index and the absorption most for light polarised perpendicular to its layers. In our tests on four layered semiconductors, that index less the one within the layers was 0.2 to 0.6 too high, so a large birefringence may be half the real one, and a small one many times too small or of the wrong sign. If p, d or f levels of Bi form a band edge, spin–orbit coupling mixes them, which can brighten a weak or forbidden transition, though not one that parity forbids.", "The onsets share the error of HSE06's gap. In our tests on 56 compounds of Tl, Pb or Bi, HSE06 without spin–orbit coupling missed the measured gap by 0.5 eV on average, and was usually too wide.", "The remaining notes are on the crystal's structure and ground state.", "The ground state's two gaps alone don't show whether spin–orbit coupling has inverted the bands.", "Without spin–orbit coupling, the gap in r²SCAN+rVV10 of a compound of Pb, Bi or Po can be far wider than the real one, as it is in PbTe and Bi₂Te₃.", "With spin–orbit coupling a gap in r²SCAN+rVV10 is usually too narrow, unless the bands are inverted, so it needn't be nearer the real one than the gap without."], "caution": "Some of these results are doubtful; see the notes after them.", "values": {"refractive_index_at_long_wavelengths": 3.72, "electronic_permittivity": 13.8, "refractive_index_at_589_nm": 4.83, "refractive_index_at_589_nm_by_polarisation": {"across c": 5.05, "along c": 4.37}, "birefringence_at_long_wavelengths": 0.223, "birefringence_at_589_nm": 0.673, "abbe_number": null, "onset_of_direct_absorption_at_1_per_μm_eV": 1.71, "onset_above_band_gap_eV": 0.46, "onset_of_direct_absorption_at_10_per_μm_eV": 2.06, "direct_absorption_at_589_nm_per_μm": 13, "efficiency_of_an_ideal_solar_cell_0.5_μm_thick_by_direct_absorption_percent": 22.6}, "structure": {"cell": {"a": 3.984, "c": 21.875}, "sites": [["Bi", "2d", "1/3", "2/3", 0.1546], ["Bi", "2d", "1/3", "2/3", 0.4142], ["Ge", "1a", 0, 0, 0], ["S", "1b", 0, 0, 0.5], ["S", "2c", 0, 0, 0.2208], ["S", "2d", "1/3", "2/3", 0.652], ["S", "2d", "1/3", "2/3", 0.9321]], "relaxed_in": "r²SCAN+rVV10", "starting_structure": "a calculated one, made by putting other elements into a structure from the Materials Project or the Crystallography Open Database and relaxing it with the learned potential PET-OMat"}, "ground_state": {"method": "r²SCAN+rVV10", "program": "dft", "energy_above_hull_meV_per_atom": 55, "magnetic_order": "none"}, "notes_on_the_results": {"notes": ["Spin–orbit coupling takes much of HSE06's gap, so this spectrum, which lacks it, may be far from the real one.", "Every transition is moved up by 0.29 eV, which makes the least direct gap 1.26 eV, as in HSE06. That is also its band gap.", "The transition across r²SCAN+rVV10's least direct gap, at A, is weak: its Kane energy 2|p|²/m is 0.23 eV, as a mean over polarisations (0.00 across c and 0.69 along c). The first transition at that point whose mean Kane energy is 1 eV or more lies 1.05 eV higher.", "Direct absorption that is under 1 per μm, but can still matter in a thick piece, begins at the least direct gap of 1.26 eV.", "The polarisations' onsets lie close together: their spread, from where one reaches 1 per μm to where all do, is 0.03 eV.", "Up to 8 eV, the mean ε₂, smoothed, has a peak of 35 at 3.5 eV.", "Light of 589 nm lies above the direct gap, so the index there is the real part of a complex one, which we haven't tested and which can change fast with the wavelength. The mean index rises by 0.5120 from 656 to 486 nm, for an Abbe number of 7.5, which doesn't count, since the crystal absorbs at or near those wavelengths.", "Sunlight (AM1.5G) offers 37.3 mA/cm² above the band gap of 1.26 eV, of which a film 500 nm thick on a mirror, with no reflection at its front, absorbs 25.9. With only the radiative loss of a perfect absorber with that gap, a film's efficiency would be 22.6%.", "Spin–orbit coupling, which is left out, narrows the least direct gap by 0.59 eV, and may move the onsets by as much. A solar cell's efficiency could be far from this one."]}, "run_times": {"this_property": ["HSE06 single point with band energies (12 atoms, 98 k-points, bands at 6 k-points): 37 s on 16 vCPUs (AMD EPYC).", "r²SCAN+rVV10 single point with independent-particle optics, 2 runs (12 atoms, 144 k-points): 29 s (1 k-point for the optics, 19 empty bands) and 3.8 min (55 empty bands) on 4 vCPUs (AMD EPYC).", "Together these used 27 vCPU-minutes."]}}